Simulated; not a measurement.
{"material": "amorphous B₅₉Si₄₁ oxide", "nominal_atomic_percent": {"B": 21.81, "O": 63.03, "Si": 15.16}, "how_its_cells_were_made": "The learned potential PET-MAD-S 1.6 cooled 6 melts of about 100 atoms (starting temperature 4100 to 4500 K) at 110 to 120 K/ps, with its pressure corrected to DFT's, to 45% of their starting temperature, and then to 300 K in a few ps. VASP, in r²SCAN+rVV10 without spin, then relaxed each glass's atoms and volume at 0 K. Springs kept the hot anions from pairing. So fast a quench leaves more disorder than a real glass has, and the composition may really crystallise or unmix.", "caution": "Some of these results are doubtful; see the notes after them.", "cell": "Number 5 of 6. One cell's values scatter about the glass's.", "atoms_in_the_cell": {"B": 22, "O": 63, "Si": 15}, "structure": {"method": "A learned potential's quench, last relaxed in r²SCAN+rVV10 by our DFT code.", "cubic_cell_side_angstrom": 10.949, "positions_angstrom": {"B": [[10.48, 6.04, 0.03], [1.25, 5.33, 9.37], [4.33, 8.74, 2.41], [8.16, 7.09, 10.67], [2.24, 5.23, 3.54], [0.92, 4.57, 1.68], [10.57, 2.09, 9.53], [6.16, 10.82, 6.17], [4.59, 6.34, 6.4], [4.82, 2.91, 4.96], [5.17, 3.94, 2.58], [7.68, 7.7, 8.24], [3.01, 6.49, 10.75], [2.75, 2.17, 6.08], [0.13, 8.66, 8.03], [4.66, 8.96, 9.19], [5.54, 2.07, 1.15], [10.47, 2.8, 0.89], [8.57, 7.64, 3.5], [2.5, 10.8, 5.46], [7.54, 10.16, 7.99], [8.97, 1.56, 4.85]], "O": [[10.52, 2.49, 8.24], [0.55, 8.75, 1.31], [2.97, 8.5, 2.32], [10.8, 9.28, 9.21], [4.92, 9.77, 1.75], [1.57, 2.54, 6.63], [1.31, 4.53, 8.28], [7.47, 4.51, 4.96], [1.41, 8.28, 7.73], [6.82, 0.16, 7.28], [4.65, 1.2, 0.58], [9.35, 9.9, 0.39], [5.84, 2.61, 5.8], [9.13, 8.45, 2.55], [5.31, 6.41, 5.24], [8.75, 7.89, 4.85], [8.4, 10.57, 8.94], [2.39, 7.7, 10.81], [3.55, 3.07, 5.45], [4.28, 6.33, 0.31], [3.5, 7.12, 6.66], [2.15, 4.88, 2.23], [6.8, 1.65, 1.51], [0.01, 9.26, 4.83], [0.08, 6.71, 5.42], [8.36, 1.63, 3.63], [10.78, 3.02, 10.52], [9.34, 2.14, 1.21], [2.7, 10.27, 0.42], [1.38, 4.69, 4.45], [10.53, 4.25, 6.31], [5.33, 5.28, 2.78], [5.03, 3.08, 3.64], [3.83, 9.27, 8.16], [5.17, 3.38, 1.34], [9.81, 4.93, 3.88], [10.09, 0.8, 5.05], [7.38, 6.54, 7.61], [10.05, 8.44, 7.14], [2.42, 5.47, 10.07], [5.61, 10.55, 5.11], [3.16, 6.13, 3.95], [7.24, 3.93, 7.53], [5.21, 7.71, 9.3], [8.46, 2.22, 5.92], [7.88, 6.51, 3.15], [0.25, 5.58, 1.09], [5.09, 7.88, 3.12], [10.49, 0.79, 9.89], [2.68, 9.5, 5.79], [0.05, 5.95, 9.71], [6.93, 7.03, 0.33], [9.25, 6.55, 0.32], [10.55, 10.71, 2.68], [7.87, 3.94, 2.42], [1.65, 0.23, 4.42], [5.0, 5.42, 7.33], [7.3, 8.87, 7.63], [8.3, 7.72, 9.46], [4.99, 9.95, 10.08], [3.12, 0.85, 6.15], [0.38, 3.32, 1.82], [6.17, 5.27, 9.6]], "Si": [[2.12, 8.85, 0.98], [4.73, 6.44, 3.74], [0.51, 3.47, 7.37], [8.21, 4.99, 3.6], [6.45, 5.26, 8.01], [4.32, 10.58, 0.47], [10.18, 8.08, 5.56], [5.63, 6.57, 10.42], [7.28, 3.31, 6.04], [10.91, 5.16, 5.03], [9.73, 10.33, 9.83], [10.11, 9.45, 1.75], [8.08, 2.34, 2.21], [2.87, 8.54, 7.07], [0.1, 10.75, 4.22]]}}, "density": {"method": "The volume that VASP's r²SCAN+rVV10 gave after the learned potential's quench.", "known_error": "It was 4% from the measured density (root mean square) in 45 oxide glasses and dense films.", "g_per_cm3": 2.11}, "thermal_conductivity": {"method": "Calculated by the harmonic theory of Allen and Feldman, in r²SCAN+rVV10 without spin, by our plane-wave PAW DFT code. That relaxed the cell's atoms again at its volume, to 0.003 eV/Å, and found its force constants by perturbation theory, at 500 eV and Γ. They were interpolated to 4×4×4 wavevectors, with the long-ranged forces of the Born charges. A mode's diffusivity sums its couplings to the others by the heat flux, and we gave that sum's delta function a Gaussian's standard deviation of 1.8 meV, which is four spacings of the lower half of the modes. The modes have Bose–Einstein statistics, and the structure is frozen at every temperature. Anharmonicity, the long free paths of sound waves, any electrons' heat and a film's interfaces are left out.", "known_error": "It usually reads low, and it failed its check on films. For about 55 bulk oxide glasses at room temperature, it gave a median 0.8 of the measured value, and 0.65 to 1.1 for eight in ten. About a quarter of those were measured as diffusivities, which we multiplied by our own heat capacities. For 19 oxide and nitride films the median was 0.8 too, but that range was 0.5 to 1.6, and it predicted the changes between one laboratory's films no better than assuming none. In–Zn and In–Ga–Zn oxides read 0.45 to 0.75, and no oxide of Hf or Zr could be checked. Other temperatures are nearly unchecked, and the cold values can be much lower still, as Si₃N₄'s was at 100 K.", "at_300_k_w_per_m_k": 0.665, "along_x_y_and_z_at_300_k_w_per_m_k": [0.682, 0.695, 0.619], "by_temperature_w_per_m_k": {"100 K": 0.334, "150 K": 0.449, "200 K": 0.538, "250 K": 0.609, "300 K": 0.665, "400 K": 0.751, "500 K": 0.812, "600 K": 0.855}}, "dielectric_response": {"method": "Perturbation theory in r²SCAN+rVV10 by our DFT code, on a shifted 2×2×2 mesh, with the ions' part from the harmonic modes at Γ. One soft mode can dominate that part in a cell.", "known_error": "These weren't themselves checked against measurements. In 356 oxide cells both constants were a median 2% above those of a method in VASP, whose static constant erred by about 25% against measured oxides. That one was 1.6 to 1.8 times too high for five of nine films with much La or Zr, and only 0.4 to 0.6 of the four highest measured constants, those of Nb₂O₅, SrTa₂O₆, LaLuO₃ and a bismuth borate.", "electronic_dielectric_constant": 2.2, "static_dielectric_constant": 3.7, "mean_born_charges_e": {"B": 2.23, "O": -1.56, "Si": 3.27}}, "notes_on_the_results": {"caution": ["In this cell, as last relaxed in r²SCAN+rVV10 by our DFT code, boron has only two neighbours within 2 Å at 1 of 22 sites. The learned potential's fast quench often leaves such atoms, which a real glass needn't have. In r²SCAN+rVV10, cells with them typically have a harmonic mode at 1,800 to 2,100 cm⁻¹, which cells without them lack."]}, "run_times": ["r²SCAN+rVV10 relaxation, perturbation theory with a field and Allen–Feldman sums in our DFT code (100 atoms): 450 s on 16 vCPUs (AMD EPYC)."]}